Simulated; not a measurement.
{"formula": "SrCa2WN4", "space_group": "Pbca", "property": "band gap", "method": {"name": "HSE06, without phonons or spin–orbit coupling, but for the values that name the coupling", "program": "dft", "known_error": "In our tests on 150 semiconductors to which it gave 1 to 4 eV, HSE06 missed the measured gap by 0.3 eV on average, and was up to about 1 eV too narrow in ionic ones."}, "notes": ["HSE06's band edges were sought on its k-mesh, at points where the ground state's bands lie at or near their edges, and where its own levels pointed to a narrower gap. So a place that symmetry doesn't fix is usually taken from those bands, and is only rough.", "The change that spin–orbit coupling makes to the gap is from HSE06 made self-consistent with it.", "Coordinates of k are in the reciprocal axes of the conventional cell."], "structure": {"cell": {"a": 9.284, "b": 11.32, "c": 10.15}, "sites": [["Sr", "8c", 0.1881, 0.118, 0.2221], ["Ca", "8c", 0.0284, 0.1018, 0.6216], ["Ca", "8c", 0.1322, 0.6395, 0.533], ["W", "8c", 0.1913, 0.1118, 0.8983], ["N", "8c", 0.0535, 0.0042, 0.8385], ["N", "8c", 0.1056, 0.2309, -0.0014], ["N", "8c", 0.1829, 0.5268, 0.0063], ["N", "8c", 0.2068, 0.6738, 0.7566]], "relaxed_in": "r²SCAN", "starting_structure": "a measured one from the Crystallography Open Database"}, "values": {"band_gap_eV": 3.71, "gap_type": "indirect, but nearly direct", "valence_top_at": "Γ", "conduction_bottom_at": "near k = (0, 0.39, 0)", "least_direct_gap_eV": 3.72, "least_direct_gap_at": "near k = (0, 0.25, 0)", "band_gap_with_spin_orbit_eV": 3.71, "least_direct_gap_with_spin_orbit_eV": 3.72}, "ground_state": {"method": "r²SCAN", "program": "dft", "energy_above_hull_meV_per_atom": 0, "band_gap_eV": 3.03, "band_gap_with_spin_orbit_eV": 3.02, "magnetic_order": "none"}, "notes_on_the_results": {"notes": ["At their nearest, the two edges' k-points lie 0.22 Å⁻¹ apart."]}, "run_times": {"this_property": ["HSE06 single point with band energies, 2 runs (64 atoms, 4 k-points): 50 s (bands at 2 k-points) and 66 s (bands at 6 k-points) on 32 vCPUs (AMD EPYC).", "HSE06+SOC single point with band energies (64 atoms, 4 k-points, bands at 2 k-points): 20 min on 16 vCPUs (Intel Xeon).", "Together these used 6.3 vCPU-hours."]}}